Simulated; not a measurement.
{"formula": "LaY2Se4", "space_group": "Cmcm", "property": "orbital make-up of the electronic states", "method": {"name": "r²SCAN+rVV10, with Löwdin's projections of the states", "program": "our DFT code", "known_error": "In our tests on 61 crystals, our DFT code and VASP agreed within 0.05 eV on a centre and 1 point on a share nine times in ten, but another choice of orbitals often changes a share by 10 to 60% of itself, and typically moves a centre by 0.1 eV, or by 0.3 for an early metal's d and 0.7 for a metal's p."}, "notes": ["Our DFT code projects the states on free atoms' orbitals, made orthogonal by Löwdin's method, and our own script averages over energy, so counts and shares are approximate.", "A shell's centre is the mean energy of the middle 80% of its filled states, over all its element's atoms, and its marks are the means around their 10% and 90% points. Its count includes its share of the bonds, so a formally empty shell has one too.", "Energies are from the Fermi level, and states are counted down to −12 eV, or −17 for La 5d, Y 4d and Se 4p. A shell may have gaps between its marks, so its centre is a mean and needn't be a level. Weight in a distant band can pull a mark far out, and the centre too.", "Densities of states are of both spins, and are converged to about 5%, except beside narrow peaks and in dips. Those at the Fermi level are averaged over about 0.1 eV, so beside a steep edge they take in its tail.", "The rest of the states lies in shells that aren't named, such as most elements' outer s, or in no orbital, as between the atoms. Most metals' empty p shells aren't projected on, so their neighbours' counts and shares take in part of that weight.", "The d shells of La and Y are wide enough to take in part of the neighbours' states, so their weight in the filled states and at the Fermi level can be too high.", "The f shell of La is empty in the free atom, so its count is mixed in from other states, and its weight in the filled states and at the Fermi level depends much on the projection.", "These states are calculated without spin–orbit coupling, which would split Se 4p."], "values": {"filled_shells": {"La 5d": {"electrons_per_atom": 1.8, "centre_eV": null, "lower_mark_eV": null, "upper_mark_eV": -1.4}, "La 4f": {"electrons_per_atom": 0.2, "centre_eV": -2.98, "lower_mark_eV": -4.9, "upper_mark_eV": -0.2}, "Y 4d": {"electrons_per_atom": 1.9, "centre_eV": null, "lower_mark_eV": null, "upper_mark_eV": -1.0}, "Se 4p": {"electrons_per_atom": 4.6, "centre_eV": -4.48, "lower_mark_eV": -5.8, "upper_mark_eV": -3.3}}, "states_at_the_fermi_level_per_eV_per_atom": 0.29, "mean_states_per_eV_per_atom_in_ranges_from_the_fermi_level": {"−1.5 to 0 eV": 0.095, "−0.3 to 0 eV": 0.18, "0 to 0.3 eV": 0.56, "0 to 1.5 eV": 1.95}, "shares_at_the_fermi_level_percent": {"Y 4d": 51, "La 5d": 22, "La 4f": 12, "Se 4p": 8, "the rest": 7}, "states_at_the_fermi_level_per_eV_per_atom_of_its_element": {"La 5d": 0.45, "La 4f": 0.24, "Y 4d": 0.52, "Se 4p": 0.039}}, "structure": {"cell": {"a": 4.065, "b": 13.415, "c": 13.788}, "sites": [["La", "4c", 0, 0.1202, 0.25], ["Y", "8f", 0, 0.3687, 0.066], ["Se", "4a", 0, 0, 0], ["Se", "4c", 0, 0.4558, 0.25], ["Se", "8f", 0, 0.2726, 0.6198]], "relaxed_in": "r²SCAN+rVV10", "starting_structure": "a calculated one from the Alexandria database"}, "ground_state": {"method": "r²SCAN+rVV10", "program": "our DFT code", "energy_above_hull_meV_per_atom": 1, "magnetic_order": "none"}, "notes_on_the_results": {"notes": ["Part of La 5d lies far down, among the s bands, which pull its lower mark down to −11.8 eV, and can pull its centre too, which comes out at −4.84 eV, so neither is given as a value.", "Part of Y 4d lies far down, among the s bands, which pull its lower mark down to −12.1 eV, and can pull its centre too, which comes out at −4.86 eV, so neither is given as a value.", "Within 1.5 eV of the Fermi level the density of states, per eV and atom and averaged over about 0.1 eV, is highest (5.03) at +1.10 eV. It stays above half of that from +0.88 to +1.38 eV. Unaveraged, it is under 0.002, as in a gap or a very light band, from about −2.53 to −1.48 eV."]}, "run_times": {"this_property": ["Our DFT code, r²SCAN+rVV10 single point with density of states (14 atoms, 243 k-points, 1,445-point k-mesh for the density of states): 77 s on 16 vCPUs (AMD EPYC)."]}}